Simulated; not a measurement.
{"material": "amorphous Zn₆₇Ga₂₅In₈ oxide", "nominal_atomic_percent": {"Ga": 11.55, "In": 3.7, "O": 53.81, "Zn": 30.95}, "how_its_cells_were_made": "The learned potential PET-MAD-S 1.6 cooled 6 melts of about 102 atoms (starting temperature 2600 to 3500 K) at 57 to 78 K/ps, with its pressure corrected to DFT's, to 45% of their starting temperature, and then to 300 K in a few ps. VASP, in r²SCAN+rVV10 without spin, then relaxed each glass's atoms and volume at 0 K. Springs kept the hot anions from pairing. So fast a quench leaves more disorder than a real glass has, and the composition may really crystallise or unmix.", "cell": "Number 6 of 6. One cell's values scatter about the glass's.", "atoms_in_the_cell": {"Ga": 12, "In": 4, "O": 56, "Zn": 32}, "structure": {"method": "A learned potential's quench, last relaxed in r²SCAN+rVV10 by our DFT code.", "cubic_cell_side_angstrom": 10.67, "positions_angstrom": {"Ga": [[9.48, 7.04, 5.82], [0.99, 7.02, 7.43], [2.58, 7.43, 1.78], [4.53, 3.81, 8.66], [5.16, 7.03, 3.42], [1.57, 6.23, 4.66], [0.44, 10.61, 0.83], [5.14, 2.06, 5.38], [2.51, 9.28, 9.64], [7.85, 2.52, 4.27], [1.71, 1.95, 9.24], [9.87, 2.05, 6.66]], "In": [[6.15, 9.2, 9.16], [3.65, 0.57, 7.34], [7.57, 7.6, 0.95], [2.23, 5.53, 9.58]], "O": [[8.57, 3.25, 7.29], [3.29, 3.22, 1.82], [1.75, 1.15, 0.32], [1.46, 6.42, 0.68], [3.04, 8.91, 0.8], [0.43, 2.58, 5.32], [2.2, 7.45, 6.01], [6.97, 0.45, 9.13], [8.83, 3.14, 10.02], [1.64, 7.79, 3.4], [8.25, 8.59, 9.54], [9.31, 8.05, 4.36], [5.55, 0.94, 3.91], [8.62, 4.22, 4.41], [7.25, 9.47, 2.04], [10.64, 6.06, 8.87], [2.91, 4.67, 7.73], [0.15, 2.44, 2.51], [2.44, 0.36, 3.25], [10.23, 8.2, 7.21], [9.64, 7.41, 1.31], [6.3, 3.39, 4.96], [3.56, 2.18, 8.9], [5.11, 6.81, 5.25], [8.6, 1.2, 5.29], [5.5, 7.74, 7.81], [6.79, 6.64, 2.7], [7.44, 6.02, 9.97], [4.97, 0.71, 1.06], [3.38, 2.12, 5.86], [0.42, 10.32, 5.38], [5.67, 8.01, 0.11], [7.26, 9.42, 5.62], [9.32, 0.44, 7.63], [9.49, 0.69, 0.35], [6.24, 3.88, 1.77], [10.49, 10.21, 2.54], [5.63, 4.77, 7.47], [0.66, 9.3, 10.21], [1.79, 0.1, 8.35], [1.28, 3.71, 10.14], [7.93, 1.83, 2.55], [3.84, 6.16, 2.4], [0.22, 5.86, 5.95], [0.96, 5.15, 3.21], [8.02, 6.4, 6.74], [5.68, 1.17, 6.89], [4.83, 8.85, 3.22], [5.97, 3.05, 9.65], [8.99, 4.59, 1.57], [4.2, 10.06, 9.1], [3.55, 9.73, 5.88], [2.34, 7.6, 8.68], [0.59, 2.64, 7.9], [4.26, 5.2, 10.03], [2.83, 4.85, 5.02]], "Zn": [[0.78, 1.08, 3.94], [8.62, 0.07, 2.01], [10.44, 3.81, 3.95], [1.38, 3.07, 1.24], [6.62, 7.66, 6.16], [4.27, 5.28, 6.22], [0.29, 10.05, 7.36], [10.67, 7.53, 10.33], [4.96, 9.4, 1.3], [7.4, 4.26, 0.13], [1.85, 9.17, 4.89], [7.34, 4.47, 6.4], [6.58, 9.76, 3.82], [7.56, 2.38, 8.73], [10.53, 5.63, 1.65], [4.61, 4.64, 1.18], [9.21, 9.9, 5.06], [8.62, 6.86, 8.62], [3.9, 8.01, 6.75], [3.22, 1.16, 1.72], [5.17, 1.25, 9.88], [7.4, 0.36, 6.82], [8.87, 10.46, 9.45], [2.88, 4.3, 3.26], [1.95, 3.4, 6.4], [10.19, 4.0, 8.98], [3.99, 10.42, 4.11], [7.6, 4.94, 2.9], [9.29, 2.62, 1.2], [10.42, 8.3, 2.83], [6.0, 1.96, 2.13], [5.67, 6.32, 9.2]]}}, "density": {"method": "The volume that VASP's r²SCAN+rVV10 gave after the learned potential's quench.", "known_error": "It was 4% from the measured density (root mean square) in 45 oxide glasses and dense films.", "g_per_cm3": 5.86}, "thermal_conductivity": {"method": "Calculated by the harmonic theory of Allen and Feldman, in r²SCAN+rVV10 without spin, by our plane-wave PAW DFT code. That relaxed the cell's atoms again at its volume, to 0.003 eV/Å, and found its force constants by perturbation theory, at 500 eV and Γ. They were interpolated to 4×4×4 wavevectors, with the long-ranged forces of the Born charges. A mode's diffusivity sums its couplings to the others by the heat flux, and we gave that sum's delta function a Gaussian's standard deviation of 0.93 meV, which is four spacings of the lower half of the modes. The modes have Bose–Einstein statistics, and the structure is frozen at every temperature. Anharmonicity, the long free paths of sound waves, any electrons' heat and a film's interfaces are left out.", "known_error": "It usually reads low, and it failed its check on films. For about 55 bulk oxide glasses at room temperature, it gave a median 0.8 of the measured value, and 0.65 to 1.1 for eight in ten. About a quarter of those were measured as diffusivities, which we multiplied by our own heat capacities. For 19 oxide and nitride films the median was 0.8 too, but that range was 0.5 to 1.6, and it predicted the changes between one laboratory's films no better than assuming none. In–Zn and In–Ga–Zn oxides read 0.45 to 0.75, and no oxide of Hf or Zr could be checked. Other temperatures are nearly unchecked, and the cold values can be much lower still, as Si₃N₄'s was at 100 K.", "at_300_k_w_per_m_k": 0.823, "along_x_y_and_z_at_300_k_w_per_m_k": [0.83, 0.803, 0.835], "by_temperature_w_per_m_k": {"100 K": 0.476, "150 K": 0.619, "200 K": 0.714, "250 K": 0.779, "300 K": 0.823, "400 K": 0.875, "500 K": 0.904, "600 K": 0.92}}, "dielectric_response": {"method": "Perturbation theory in r²SCAN+rVV10 by our DFT code, on a shifted 2×2×2 mesh, with the ions' part from the harmonic modes at Γ. One soft mode can dominate that part in a cell.", "known_error": "These weren't themselves checked against measurements. In 356 oxide cells both constants were a median 2% above those of a method in VASP, whose static constant erred by about 25% against measured oxides. That one was 1.6 to 1.8 times too high for five of nine films with much La or Zr, and only 0.4 to 0.6 of the four highest measured constants, those of Nb₂O₅, SrTa₂O₆, LaLuO₃ and a bismuth borate.", "electronic_dielectric_constant": 4.21, "static_dielectric_constant": 17.3, "mean_born_charges_e": {"Ga": 2.9, "In": 3.17, "O": -2.07, "Zn": 2.15}}, "run_times": ["r²SCAN+rVV10 relaxation, perturbation theory with a field and Allen–Feldman sums in our DFT code (104 atoms): 810 s on 16 vCPUs (AMD EPYC)."]}